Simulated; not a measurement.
{"formula": "Na3VOS3", "space_group": "Cmc2_1", "property": "electric field gradients and quadrupole couplings", "method": {"name": "r²SCAN", "program": "dft", "known_error": "In our tests on 74 crystals, 83 quadrupole couplings of various elements lay typically 10% from the measured ones, and within 25% four times in five, though small ones can be far off."}, "notes": ["The gradients are for atoms at rest. Vzz is the tensor's principal value of largest size. A coupling is the size of eQVzz/h, for the isotope's tabulated quadrupole moment Q (Stone, IAEA, INDC(NDS)-0833, 2021). A site's number counts its element's sites in the structure's order.", "The remaining notes are on the crystal's structure and ground state.", "In our tests on thirteen oxides of pentavalent V, the gap in r²SCAN was from 13% narrower than the measured one to 30% wider, and more often wider."], "values": {"sites": {"Na1": {"Vzz_1e21_V_per_m2": -0.81, "asymmetry": 0.72, "Vzz_axis": "towards a neighbouring O", "isotope": "23Na", "quadrupole_coupling_size_MHz": 2.05, "highest_NQR_line_MHz": 1.11}, "Na2": {"Vzz_1e21_V_per_m2": -0.81, "asymmetry": 0.51, "Vzz_axis": "towards a neighbouring O", "isotope": "23Na", "quadrupole_coupling_size_MHz": 2.05, "highest_NQR_line_MHz": 1.07}, "V": {"Vzz_1e21_V_per_m2": 1.72, "asymmetry": 0.6, "isotope": "51V", "quadrupole_coupling_size_MHz": 2.16, "highest_NQR_line_MHz": 0.446}, "O": {"Vzz_1e21_V_per_m2": -0.45, "asymmetry": 0.66, "isotope": "17O", "quadrupole_coupling_size_MHz": 0.278, "highest_NQR_line_MHz": 0.078}, "S1": {"Vzz_1e21_V_per_m2": 3.46, "asymmetry": 0.73, "isotope": "33S", "quadrupole_coupling_size_MHz": 5.8, "highest_NQR_line_MHz": 3.15}, "S2": {"Vzz_1e21_V_per_m2": -3.34, "asymmetry": 0.59, "isotope": "33S", "quadrupole_coupling_size_MHz": 5.61, "highest_NQR_line_MHz": 2.96}}}, "structure": {"cell": {"a": 9.652, "b": 11.871, "c": 5.87}, "sites": [["Na", "4a", 0, 0.1186, 0], ["Na", "8b", 0.2065, 0.3794, 0.02], ["V", "4a", 0, 0.2965, 0.419], ["O", "4a", 0, 0.3014, 0.1374], ["S", "4a", 0, 0.1187, 0.5158], ["S", "8b", 0.1895, 0.376, 0.5344]], "relaxed_in": "r²SCAN", "starting_structure": "a measured one from the Crystallography Open Database"}, "ground_state": {"method": "r²SCAN", "program": "dft", "energy_above_hull_meV_per_atom": 0, "magnetic_order": "none"}, "run_times": {"this_property": ["r²SCAN single point with electric field gradients (16 atoms, 120 k-points): 24 s on 4 vCPUs (AMD EPYC)."]}}